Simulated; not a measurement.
{"material": "amorphous C₅₂Si₂₅H₂₃ at 2.574 g/cm³", "nominal_atomic_percent": {"C": 52.0, "H": 23.0, "Si": 25.0}, "how_its_cells_were_made": "Learned potentials (NEPs) cooled 6 melts of about 122 atoms (starting temperature 3900 to 4000 K) at 8.5 to 35 K/ps, at the stated density. Of several coolings of each, the amorphous one of lowest energy was annealed by the learned potential PET-MAD. The amorphous ones were 5 from NEP89 and 1 from the NEP fitted to PBEsol. VASP, in r²SCAN+rVV10 without spin, then relaxed each glass's atoms at 0 K. Springs hindered gas molecules from forming while it was hot. The density is an input. So fast a quench leaves far more dangling bonds than a real film has, and the composition may really crystallise or unmix.", "cell": "Number 1 of 6. One cell's values scatter about the glass's.", "atoms_in_the_cell": {"C": 63, "H": 28, "Si": 30}, "structure": {"method": "A learned potential's quench, last relaxed in r²SCAN+rVV10 by our DFT code.", "cubic_cell_side_angstrom": 10.164, "positions_angstrom": {"C": [[6.7, 2.78, 8.85], [3.68, 3.09, 1.77], [4.06, 8.45, 1.27], [6.58, 9.03, 7.21], [7.43, 9.44, 6.1], [6.46, 4.42, 1.22], [9.08, 6.32, 4.17], [5.8, 2.3, 7.89], [7.24, 0.43, 5.17], [7.62, 3.36, 5.13], [9.4, 2.75, 8.66], [1.0, 5.04, 8.27], [5.78, 1.99, 3.84], [8.62, 5.54, 9.99], [0.66, 3.95, 1.21], [6.64, 8.69, 2.54], [2.8, 3.01, 6.71], [7.62, 7.96, 3.37], [7.01, 3.88, 6.35], [4.92, 1.18, 8.14], [7.02, 9.93, 8.43], [0.05, 1.68, 7.92], [7.64, 6.9, 4.16], [2.67, 5.91, 2.37], [1.57, 5.48, 5.25], [4.44, 0.17, 7.06], [4.53, 5.62, 7.22], [1.88, 2.31, 9.53], [6.03, 0.74, 4.3], [0.75, 6.8, 0.28], [9.77, 6.73, 7.06], [8.73, 8.94, 6.3], [8.81, 8.72, 2.97], [1.27, 9.81, 2.81], [9.91, 9.42, 5.71], [9.65, 3.57, 2.14], [9.05, 2.97, 5.15], [5.62, 5.58, 1.85], [2.81, 1.39, 4.63], [1.01, 8.69, 5.58], [1.17, 1.24, 8.8], [9.9, 7.86, 2.35], [7.48, 9.01, 9.54], [5.75, 3.01, 6.63], [6.31, 6.33, 4.66], [0.41, 8.13, 1.01], [4.2, 4.16, 4.39], [4.35, 9.96, 1.66], [10.15, 9.25, 0.08], [5.09, 8.99, 7.44], [9.66, 6.42, 2.72], [7.88, 9.69, 2.2], [6.21, 8.06, 9.58], [3.71, 8.64, 3.95], [9.68, 6.48, 9.57], [2.44, 1.83, 5.87], [1.15, 8.43, 2.31], [6.81, 3.2, 3.91], [5.68, 0.25, 9.07], [8.9, 7.86, 7.32], [7.62, 5.48, 8.92], [10.12, 6.0, 8.17], [5.08, 9.02, 8.99]], "H": [[3.36, 0.06, 7.12], [9.33, 2.35, 4.29], [0.44, 2.14, 7.0], [1.36, 1.72, 2.14], [1.86, 0.2, 2.1], [7.72, 0.54, 8.13], [3.44, 0.38, 1.65], [0.33, 0.2, 2.9], [7.33, 1.35, 5.8], [9.63, 0.82, 7.57], [4.68, 0.46, 6.04], [9.24, 2.37, 6.04], [7.49, 2.98, 3.09], [7.77, 0.46, 2.76], [8.82, 6.13, 2.07], [1.86, 1.12, 6.46], [6.07, 3.45, 1.53], [5.91, 0.69, 10.03], [9.01, 5.27, 4.46], [8.13, 0.5, 4.54], [9.86, 0.25, 5.27], [5.59, 2.27, 5.85], [5.02, 0.28, 0.97], [9.81, 4.0, 3.13], [9.77, 3.79, 5.21], [9.25, 9.2, 3.85], [9.55, 2.49, 2.26], [4.34, 2.5, 1.11]], "Si": [[6.18, 4.48, 9.56], [5.76, 7.53, 1.23], [9.1, 8.22, 9.1], [0.58, 3.72, 9.49], [8.47, 10.11, 0.52], [6.33, 5.77, 6.44], [1.85, 8.2, 7.32], [5.14, 9.61, 3.28], [2.25, 9.71, 4.4], [4.49, 7.19, 4.77], [7.09, 7.2, 7.99], [3.44, 8.56, 9.73], [1.98, 2.65, 1.21], [2.88, 7.75, 2.47], [0.33, 6.8, 5.38], [2.13, 6.63, 9.07], [1.49, 9.68, 9.17], [3.9, 4.96, 1.36], [3.98, 2.52, 3.57], [3.36, 2.67, 8.5], [3.0, 5.52, 4.16], [0.97, 5.67, 1.75], [5.78, 4.89, 3.64], [8.12, 2.19, 9.95], [8.28, 4.19, 1.05], [1.69, 4.5, 6.69], [8.02, 3.88, 7.95], [4.24, 4.06, 6.21], [4.02, 4.95, 9.03], [4.03, 7.46, 6.92]]}}, "density": {"method": "It's an input.", "g_per_cm3": 2.57}, "pressure": {"method": "The static pressure at that density, in r²SCAN+rVV10 by our DFT code.", "known_error": "It was within 1.5 GPa of VASP's in 19 films. It depends on the quench, and isn't a prediction of a deposited film's stress.", "gpa": 7.0}, "thermal_conductivity": {"method": "Calculated by the harmonic theory of Allen and Feldman, in r²SCAN+rVV10 without spin, by our plane-wave PAW DFT code. That relaxed the cell's atoms again at its volume, to 0.003 eV/Å, and found its force constants by perturbation theory, at 500 eV and the k-point (¼, ¼, ¼). They were interpolated to 4×4×4 wavevectors. The long-ranged forces of the Born charges are left out in this cell, where the filled and empty levels at that k-point, which may be a defect's, lie within 0.5 eV, and the levels there are smeared by 0.05 eV. A mode's diffusivity sums its couplings to the others by the heat flux, and we gave that sum's delta function a Gaussian's standard deviation of 2 meV, which is four spacings of the lower half of the modes. The modes have Bose–Einstein statistics, and the structure is frozen at every temperature. Anharmonicity, the long free paths of sound waves, any electrons' heat and a film's interfaces are left out.", "known_error": "It failed its check, and can read far too low. For 17 films of silicon nitride, silicon and carbon at room temperature, it gave a median 0.7 of the measured value, and 0.4 to 1.0 for eight in ten. It told them apart no better than one constant does. Hydrogenated silicon came out at a third of the measured value, and a bulk diamond-like carbon at under a tenth. Three carbon films read 0.8 to 1.5 at room temperature, and 0.4 to 0.9 at 100 K.", "cautions": ["Some of these results are doubtful; see the notes after them."], "at_300_k_w_per_m_k": 1.04, "along_x_y_and_z_at_300_k_w_per_m_k": [1.16, 0.965, 0.98], "by_temperature_w_per_m_k": {"100 K": 0.424, "150 K": 0.662, "200 K": 0.833, "250 K": 0.952, "300 K": 1.04, "400 K": 1.14, "500 K": 1.2, "600 K": 1.24}, "notes_on_the_results": {"cautions": ["In this cell, halving or doubling the Gaussian changes the value at 100 K by 19%."]}}, "run_times": ["r²SCAN+rVV10 relaxation, perturbation theory and Allen–Feldman sums in our DFT code (121 atoms): 511 s on 16 vCPUs (AMD EPYC)."]}